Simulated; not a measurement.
{"formula": "BaCuSF", "space_group": "P4/nmm", "property": "point defect", "of": {"defect": "Pm on Cu's site"}, "method": {"name": "HSE06 supercell at one k-point, with the atoms held where r²SCAN left them after a search in PBEsol, and corrected for its size, with the 4f electrons of Pm held in the core, as many as Pm³⁺ has", "program": "VASP 6.6.1, with our DFT code for the band gap and the permittivities, and pydefect 0.10.1 for the correction", "known_error": "This sort of defect wasn't checked systematically, but donors' levels deeper than 0.1 eV were 0.3 eV from measured ones on average, and anion vacancies' 0.5 eV; any level at which the 4f shell of Pm gains or loses an electron is missing, and so is any charge that needs one."}, "notes": ["Charges from +2 to −4 were calculated, in a supercell of 64 atoms whose images lie 11.6 Å apart. There, at one mean-value k-point, away from Γ, VASP relaxed 32 defect structures with PBEsol, and then, with r²SCAN, the best at each charge that the defect held. A relaxation stops, often at its first step in the second functional, once it is predicted to gain under 4 meV more in the first or 8 meV in the second, and that gain is counted. One that runs out of steps may have up to 50 meV left. The size correction (after Kumagai and Oba) uses a static permittivity of 12.2 to 14.0 by axis.", "The 4f electrons of Pm are held in the core, so any band edge, level or trapping that they would bring is left out.", "Only the nearest neighbours are listed, so longer bonds may be left out.", "The remaining notes are on the crystal's structure and ground state.", "r²SCAN puts Cu's and Ag's filled d levels too high, so such a compound's gap is typically 0.6 to 1.1 eV too narrow, and can close."], "caution": "Some of these results are doubtful; see the notes after them.", "values": {"host_band_gap_eV": 2.76, "stable_charges": [2, 1, 0, -2], "further_charges_may_be_stable": true, "transition_levels": [{"charges": "+2/+1", "above_valence_band_eV": 1.64, "below_conduction_band_eV": 1.12}, {"charges": "+1/0", "above_valence_band_eV": 2.12, "below_conduction_band_eV": 0.64}, {"charges": "0/-2", "above_valence_band_eV": 2.42, "below_conduction_band_eV": 0.35}]}, "structure": {"origin_choice": 2, "cell": {"a": 4.092, "c": 9.071}, "sites": [["Ba", "2c", 0.25, 0.25, 0.3209], ["Cu", "2a", 0.75, 0.25, 0], ["S", "2c", 0.25, 0.25, 0.8568], ["F", "2b", 0.75, 0.25, 0.5]], "relaxed_in": "r²SCAN", "starting_structure": "a calculated one from the Materials Project"}, "ground_state": {"method": "r²SCAN", "program": "our DFT code", "energy_above_hull_meV_per_atom": 0, "magnetic_order": "none"}, "notes_on_the_results": {"notes": ["VASP then ran HSE06 on seven of the defect's structures and on the perfect cell, with the atoms held. Those are the states that were stable in r²SCAN or might become so, and the hybrid hasn't tested any other charge. The valence-band top is the perfect cell's highest level, moved by r²SCAN's step from its k-point to the true top, and the gap of 2.8 eV is HSE06's by our DFT code.", "As the Fermi level rises through the gap, the defect's charge goes from +2 to +1, then 0, then −2. (+2/+1) lies 1.64 eV above the valence-band top and 1.12 eV below the conduction-band bottom. (+1/0) lies 2.12 eV above the valence-band top and 0.64 eV below the conduction-band bottom. (0/−2) lies 2.42 eV above the valence-band top and 0.35 eV below the conduction-band bottom. It takes more than one electron at once, but there the charge −1 lies 0.02 eV higher, so near that a negative U isn't shown.", "Counting from the valence-band top, the study from r²SCAN's energies, in the same gap, has (+2/+1) at 1.67 eV; (+1/0) at 1.90 eV; (0/−2) at 2.36 eV.", "At a charge of +2, it has 4 S at 2.60 Å and 4 Cu at 3.08 Å, where Cu had 4 S at 2.42 Å and 4 Cu at 2.89 Å. At a charge of +1, with one unpaired electron and 71% of the atoms' spin on one Pm, it has 4 S at 2.64 Å and 4 Cu at 3.10 Å, where Cu had 4 S at 2.42 Å and 4 Cu at 2.89 Å. At a charge of 0, it has 4 S at 2.64 to 2.71 Å and 5 Cu at 2.85 to 3.21 Å, where Cu had 4 S at 2.42 Å and 4 Cu at 2.89 Å, and lies 0.3 Å off the site, and one Cu atom has moved 0.9 Å towards the defect's site. At a charge of −2, it has 4 S at 2.72 to 2.81 Å and 6 Cu at 2.79 to 3.25 Å, where Cu had 4 S at 2.42 Å and 4 Cu at 2.89 Å, and lies 0.4 Å off the site, and 2 Cu atoms have moved 1.0 Å towards the defect's site.", "HSE06 often makes so wide a gap too narrow, by a few tenths of an eV or, in the widest, by over 2 eV, so levels may lie further from one edge or both than is given, and one just inside the true gap may be missed."]}, "run_times": {"this_property": ["Our DFT code, r²SCAN single point (8 atoms, 64 k-points): 16 s on 4 vCPUs (AMD EPYC 7R43).", "Our DFT code, HSE06 single point (8 atoms, 64 k-points): 10 s on 16 vCPUs (AMD EPYC).", "Our DFT code, r²SCAN single point with band energies (8 atoms, 128 k-points, bands at 4 k-points): 4 s on 4 vCPUs (AMD EPYC 9R45).", "Our DFT code, r²SCAN DFPT Γ-point phonons, permittivity and Born charges with their ground state (8 atoms, 100 k-points, further k-points of its own for the field's response): 63 s on 4 vCPUs (Intel Xeon 6975P-C).", "pydefect, finite-size charge corrections, 39 runs: 2 to 3 s each on 4 vCPUs (AMD EPYC), summing to 94 s.", "Its runs, timed or not, include those on the perfect crystal, and the semilocal search for the defect's structures."]}}